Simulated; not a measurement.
{"formula": "Ni2TiIn", "space_group": "Fm-3m", "property": "relaxed structure and ground state", "method": {"name": "r²SCAN", "program": "VASP 6.6.1", "in_general": "The crystal is relaxed with density functional theory in VASP, a plane-wave PAW code, using r²SCAN, a meta-GGA functional, with spin. DFT starts from a learned potential's guess (PET-MAD or PET-OMat) where that lies near the starting structure, and from the starting structure too where the guess goes far. A few collinear magnetic orders are tried wherever a moment survives, and the relaxation keeps the starting symmetry unless such an order lowers it. All this is at 0 K, for perfectly ordered crystals, without zero-point energy, spin–orbit coupling, a Hubbard U or long-range dispersion forces. VASP gives the energies, forces and stresses, and our own optimiser moves the atoms and the cell, with the stress corrected for the finite cutoff."}, "values": {"volume_Å3_per_atom": 13.95, "density_g_per_cm3": 8.33, "formation_energy_eV_per_atom": -0.366, "cohesive_energy_eV_per_atom": 4.45, "band_gap_eV": 0.0, "magnetic_order": "none"}, "structure": {"cell": {"a": 6.066}, "sites": [["Ni", "8c", 0.25, 0.25, 0.25], ["Ti", "4a", 0, 0, 0], ["In", "4b", 0.5, 0.5, 0.5]], "relaxed_in": "r²SCAN", "starting_structure": "a calculated one from the Materials Project", "before_relaxation": {"space_group": "Fm-3m", "cell": {"a": 6.126}, "sites": [["Ni", "8c", 0.25, 0.25, 0.25], ["Ti", "4a", 0, 0, 0], ["In", "4b", 0.5, 0.5, 0.5]]}}, "notes_on_the_results": {"notes": ["Relaxed Ni₂TiIn: space group Fm-3m, 4 atoms in the primitive cell, 13.95 Å³ per atom, 8.33 g/cm³", "Neighbours: Ni has 4 In at 2.63 Å, 4 Ti at 2.63 Å and 6 Ni at 3.03 Å. Ti has 8 Ni at 2.63 Å and 6 In at 3.03 Å. In has 8 Ni at 2.63 Å and 6 Ti at 3.03 Å.", "Formation energy: −0.366 eV per atom, from ferromagnetic fcc Ni (space group Fm-3m), ω-Ti (space group P6/mmm, lower in r²SCAN than its usual form) and tetragonal In (space group I4/mmm).", "Cohesive energy: 4.45 eV per atom, from free atoms. The elements' own are Ni 4.63, Ti 4.67, In 2.40. These all leave out spin–orbit coupling, which usually lowers a free atom's energy more than a bound one's, and so would probably lower the crystal's cohesive energy by up to about 0.11 eV per atom.", "Magnetism: no moments. No lower state came from starting with parallel or opposed spins. The first, coarse run had moments, which died in the relaxation.", "Band gap (r²SCAN): none, so it is a metal. The density of states at the Fermi level, averaged over about 0.1 eV, is 0.87 per eV per atom."]}, "run_times": {"this_calculation": ["VASP, r²SCAN single point, 11 runs (light settings): from 41 s (4 atoms, 8×8×8 k-mesh) to 66 min (8 atoms, 256 k-points, spin-polarised) on 4 vCPUs (Intel Xeon), summing to 2.5 h.", "The learned potential PET-OMat, finite-difference Hessian to precondition DFT's relaxation, 3 runs (4 atoms): 9 s each on 4 vCPUs (Intel Xeon), summing to 27 s.", "VASP, r²SCAN relaxation, 2 runs (4 atoms, 7×7×7 k-mesh, spin-polarised, 2 steps): 4.4 to 5.4 min each on 4 vCPUs (Intel Xeon).", "VASP, r²SCAN relaxation (4 atoms, 2,000 k-points, 2 steps): 86 s on 16 vCPUs (Intel Xeon).", "VASP, r²SCAN single point with band energies (4 atoms, 9×9×9 k-mesh, bands at 72 k-points): 2.8 min on 4 vCPUs (Intel Xeon).", "Together these used 11 vCPU-hours."]}}